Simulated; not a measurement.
{"formula": "UPtIn", "space_group": "P-62m", "property": "relaxed structure and formation energy", "method": {"name": "r²SCAN", "program": "dft", "known_error": "On compounds of Pa to Cm in our tests, with or without rVV10, it missed over 50 measured formation enthalpies by 0.07 to 0.08 eV per atom and 147 volumes by 2.2% on average."}, "notes": ["A learned potential took the relaxation's first steps, and DFT finished it. No distortion of lower symmetry was looked for, except any that an order of spins or orbitals brings, so the crystal may be unstable against one.", "The values with spin–orbit coupling rest on a further run, with no atom moved and the spins started along c. All the others leave it out. With Pa to Cm we haven't tested the coupling's effect on the formation energy, which can differ much between functionals.", "The hull is built from a list of measured and predicted phases of these elements, in the same method. Most of those were relaxed by a learned potential and then loosely by DFT, which in a few left the potential's cell as it was.", "In our tests the cohesive energies of 22 transition metals missed by 0.4 eV per atom on average, and a compound carries its elements' errors in proportion.", "In our tests the cohesive energies of Th to Cm missed by up to 1 eV per atom.", "The states at the Fermi level are averaged over about 0.1 eV.", "A label such as Pt1 counts that element's sites, in the structure's order.", "The formation energy is relative to α-U, fcc Pt and tetragonal In.", "Our list of phases has no other structure of this formula, so none was compared.", "A partly filled 5f shell has several states in r²SCAN, and a calculation can end in one that is up to 0.1 eV per atom above the lowest, with another gap and another ranking of the magnetic orders. In our tests, r²SCAN's volumes for metals with moments on uranium ran from 4% too small to 7% too large.", "The moments on uranium are the spins alone, without the orbital moment, which opposes the spin and is usually as large or larger. The real moments on uranium, and their order, may be quite different, and in many such metals they vanish.", "Uranium has no stable isotope, so this crystal is radioactive.", "DFT can miss strong correlation in the 5f bands of uranium, so the real states at the Fermi level may be quite different.", "r²SCAN can give a metal moments that are too large, or that the real one lacks, and can choose the wrong order."], "caution": "Some of these results are doubtful; see the notes after them.", "structure": {"cell": {"a": 7.486, "c": 4.131}, "sites": [["U", "3f", 0.4148, 0, 0], ["Pt", "1a", 0, 0, 0], ["Pt", "2d", "1/3", "2/3", 0.5], ["In", "3g", 0.7507, 0, 0.5]], "relaxed_in": "r²SCAN", "before_relaxation": {"source": "a calculated one from the Materials Project", "space_group": "P-62m", "cell": {"a": 7.485, "c": 4.13}, "sites": [["U", "3f", 0.4172, 0, 0], ["Pt", "1a", 0, 0, 0], ["Pt", "2d", "1/3", "2/3", 0.5], ["In", "3g", 0.7516, 0, 0.5]]}}, "values": {"formation_energy_eV_per_atom": -0.753, "energy_above_hull_meV_per_atom": 0, "cohesive_energy_eV_per_atom": 5.27, "band_gap_eV": 0.0, "states_at_fermi_level_per_eV_per_atom": 0.71, "unenhanced_sommerfeld_coefficient_mJ_per_K2_per_mol_of_atoms": 1.68, "density_g_per_cm3": 13.62, "volume_Å3_per_atom": 22.27, "magnetic_order": "antiferromagnetic", "kind_of_order_is_decided_in_this_method": true, "net_moment_μB_per_formula_unit": 0.0, "formation_energy_with_spin_orbit_eV_per_atom": -0.749, "band_gap_with_spin_orbit_eV": 0.0, "states_at_fermi_level_with_spin_orbit_per_eV_per_atom": 0.82, "dimensions_of_bonding": 3, "is_polar": false, "nearest_neighbours_Å": {"Pt–In": 2.78, "U–Pt": 3.06}, "neighbours": {"U": "5 Pt (4 at 3.06 and 1 at 3.10 Å) and 6 In (2 at 3.25 and 4 at 3.41 Å)", "Pt1": "6 In at 2.78 Å and 3 U at 3.10 Å", "Pt2": "3 In at 2.86 Å and 6 U at 3.06 Å", "In": "4 Pt (2 at 2.78 and 2 at 2.86 Å), 2 In at 3.23 Å and 6 U (2 at 3.25 and 4 at 3.41 Å)"}, "shortest_distances_of_other_pairs_Å": {"U–U": 3.9}, "lowest_mixture_of_other_formulas": [{"formula": "U2Pt2In", "space_group": "P4/mbm", "share_of_atoms": 0.741, "formation_energy_eV_per_atom": -0.804, "structure_is_from": "the Materials Project"}, {"formula": "UPt2In7", "space_group": "I4/mmm", "share_of_atoms": 0.185, "formation_energy_eV_per_atom": -0.496, "structure_is_from": "our own calculations"}, {"formula": "UIn3", "space_group": "Pm-3m", "share_of_atoms": 0.074, "formation_energy_eV_per_atom": -0.309, "structure_is_from": "the Materials Project"}], "energy_above_that_mixture_meV_per_atom": -43}, "measured": ["Measured: saturation moment per atom 0.0833 μB (Fe2P type, polycrystal, 4.2 K, spontaneous moment)."], "notes_on_the_results": {"notes": ["The relaxed crystal is itself among the listed phases, one from the Materials Project, and the Materials Project or the COD lists a sample in its space group.", "In its magnetic order, a distortion shifts atoms by up to 0.02 Å, which is averaged out in the structure that is given."]}, "run_times": {"relaxation_and_ground_state": ["r²SCAN single point, 6 runs (9 atoms): from 31 s (54 k-points, spin-polarised) to 5.9 min (588 k-points, spin-polarised) on 4 vCPUs (AMD EPYC), summing to 18 min.", "r²SCAN single point, 8 runs (18 atoms, spin-polarised): from 48 s (135 k-points, light settings) to 5.4 min (180 k-points, light settings) on 16 vCPUs, summing to 20 min.", "r²SCAN relaxation, 2 runs (spin-polarised): 2.7 min (9 atoms, 250 k-points, 9 steps) and 4.2 min (18 atoms, 5×5×5 k-mesh, 5 steps) on 16 vCPUs (AMD EPYC).", "r²SCAN single point with band energies (18 atoms, 240 k-points, bands at 102 k-points, spin-polarised): 4.7 min on 16 vCPUs (AMD EPYC).", "r²SCAN single point with density of states (18 atoms, 48 k-points, 384-point k-mesh for the density of states, spin-polarised): 51 s on 16 vCPUs (AMD EPYC).", "r²SCAN+SOC single point with density of states (18 atoms, 48 k-points, 384-point k-mesh for the density of states): 14 min on 16 vCPUs (AMD EPYC).", "Together these used 14 vCPU-hours."]}}